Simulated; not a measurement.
{"formula": "K3Lu(PO4)2", "space_group": "P2_1/m", "property": "electric field gradients and quadrupole couplings", "method": {"name": "r²SCAN", "program": "dft", "known_error": "In our tests on 74 crystals, 83 quadrupole couplings of various elements lay typically 10% from the measured ones, and within 25% four times in five, though small ones can be far off."}, "notes": ["The gradients are for atoms at rest. Vzz is the tensor's principal value of largest size. A coupling is the size of eQVzz/h, for the isotope's tabulated quadrupole moment Q (Stone, IAEA, INDC(NDS)-0833, 2021). A site's number counts its element's sites in the structure's order.", "Spin–orbit coupling is left out, which can move the gradients at and beside Lu. In our tests it moved some heavy elements' by next to nothing, and Bi's in Bi₂Se₃ by over half.", "The remaining notes are on the crystal's structure and ground state.", "The gap in r²SCAN is typically 20 to 30% too narrow, by our tests."], "values": {"sites": {"K1": {"Vzz_1e21_V_per_m2": -2.38, "asymmetry": 0.11, "Vzz_axis": "at 14° to its shortest bond (to O)", "isotope": "39K", "quadrupole_coupling_size_MHz": 3.47, "highest_NQR_line_MHz": 1.74}, "K2": {"Vzz_1e21_V_per_m2": 2.19, "asymmetry": 0.52, "Vzz_axis": "at 32° to its shortest bond (to O)", "isotope": "39K", "quadrupole_coupling_size_MHz": 3.2, "highest_NQR_line_MHz": 1.67}, "K3": {"Vzz_1e21_V_per_m2": -1.18, "asymmetry": 0.13, "Vzz_axis": "towards a neighbouring O", "isotope": "39K", "quadrupole_coupling_size_MHz": 1.71, "highest_NQR_line_MHz": 0.86}, "Lu": {"Vzz_1e21_V_per_m2": -17.3, "asymmetry": 0.78, "isotope": "175Lu", "quadrupole_coupling_size_MHz": 1460, "highest_NQR_line_MHz": 292}, "P1": {"Vzz_1e21_V_per_m2": -0.42, "asymmetry": 0.6}, "P2": {"Vzz_1e21_V_per_m2": -1.89, "asymmetry": 0.35}, "O1": {"Vzz_1e21_V_per_m2": 7.19, "asymmetry": 0.37, "isotope": "17O", "quadrupole_coupling_size_MHz": 4.45, "highest_NQR_line_MHz": 1.3}, "O2": {"Vzz_1e21_V_per_m2": 7.56, "asymmetry": 0.3, "isotope": "17O", "quadrupole_coupling_size_MHz": 4.68, "highest_NQR_line_MHz": 1.38}, "O3": {"Vzz_1e21_V_per_m2": 9.52, "asymmetry": 0.02, "isotope": "17O", "quadrupole_coupling_size_MHz": 5.89, "highest_NQR_line_MHz": 1.77}, "O4": {"Vzz_1e21_V_per_m2": 7.74, "asymmetry": 0.01, "isotope": "17O", "quadrupole_coupling_size_MHz": 4.79, "highest_NQR_line_MHz": 1.44}, "O5": {"Vzz_1e21_V_per_m2": 8.39, "asymmetry": 0.37, "isotope": "17O", "quadrupole_coupling_size_MHz": 5.19, "highest_NQR_line_MHz": 1.52}, "O6": {"Vzz_1e21_V_per_m2": 9.04, "asymmetry": 0.11, "isotope": "17O", "quadrupole_coupling_size_MHz": 5.59, "highest_NQR_line_MHz": 1.67}}}, "structure": {"cell": {"a": 7.359, "b": 5.597, "c": 9.274, "beta": 90.89}, "sites": [["K", "2e", 0.0029, 0.25, 0.1915], ["K", "2e", 0.2962, 0.25, 0.9202], ["K", "2e", 0.8644, 0.25, 0.5862], ["Lu", "2e", 0.5078, 0.25, 0.2871], ["P", "2e", 0.3173, 0.25, 0.5726], ["P", "2e", 0.726, 0.25, 0.9077], ["O", "2e", 0.2122, 0.25, 0.4269], ["O", "2e", 0.519, 0.25, 0.5335], ["O", "2e", 0.6672, 0.25, 0.067], ["O", "2e", 0.9326, 0.25, 0.8962], ["O", "4f", 0.2693, 0.0254, 0.662], ["O", "4f", 0.3519, 0.525, 0.1686]], "relaxed_in": "r²SCAN", "starting_structure": "a calculated one from the Materials Project"}, "ground_state": {"method": "r²SCAN", "program": "dft", "energy_above_hull_meV_per_atom": 0, "magnetic_order": "none"}, "run_times": {"this_property": ["r²SCAN single point with electric field gradients (28 atoms, 100 k-points): 13 s on 16 vCPUs (AMD EPYC)."]}}